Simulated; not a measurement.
{"formula": "TlPHSe3", "space_group": "C2/m", "property": "electric field gradients and quadrupole couplings", "method": {"name": "r²SCAN+rVV10", "program": "dft", "known_error": "In our tests on 74 crystals, 83 quadrupole couplings of various elements lay typically 10% from the measured ones, and within 25% four times in five, though small ones can be far off."}, "notes": ["The gradients are for atoms at rest. Vzz is the tensor's principal value of largest size. A coupling is the size of eQVzz/h, for the isotope's tabulated quadrupole moment Q (Stone, IAEA, INDC(NDS)-0833, 2021). A site's number counts its element's sites in the structure's order.", "Spin–orbit coupling is left out, which can move the gradients at and beside Tl. In our tests it moved some heavy elements' by next to nothing, and Bi's in Bi₂Se₃ by over half.", "We haven't compared a gradient at Tl with measurement, so the known error doesn't cover it.", "Our tests had no ²H.", "The remaining notes are on the crystal's structure and ground state.", "Without spin–orbit coupling, a narrow gap in r²SCAN+rVV10 of a compound of Sb, Te, Hg or Tl can be too wide as well as too narrow."], "values": {"sites": {"Tl": {"Vzz_1e21_V_per_m2": -3.91, "asymmetry": 0.21}, "P": {"Vzz_1e21_V_per_m2": -1.01, "asymmetry": 0.75}, "H": {"Vzz_1e21_V_per_m2": 0.37, "asymmetry": 0.23, "Vzz_axis": "towards a neighbouring Se", "isotope": "2H", "quadrupole_coupling_size_MHz": 0.026, "highest_NQR_line_MHz": 0.021}, "Se1": {"Vzz_1e21_V_per_m2": 46.2, "asymmetry": 0.22}, "Se2": {"Vzz_1e21_V_per_m2": 40.3, "asymmetry": 0.71}}}, "structure": {"cell": {"a": 12.255, "b": 7.271, "c": 6.881, "beta": 107.84}, "sites": [["Tl", "4i", 0.2055, 0, 0.7095], ["P", "4i", 0.4745, 0, 0.3272], ["H", "4g", 0, 0.2641, 0], ["Se", "4i", 0.2916, 0, 0.2039], ["Se", "8j", 0.0614, 0.2497, 0.2672]], "relaxed_in": "r²SCAN+rVV10", "starting_structure": "a calculated one from the Alexandria database"}, "ground_state": {"method": "r²SCAN+rVV10", "program": "dft", "energy_above_hull_meV_per_atom": 13, "magnetic_order": "none"}, "run_times": {"this_property": ["r²SCAN+rVV10 single point with electric field gradients (12 atoms, 135 k-points): 8 s on 16 vCPUs (Intel Xeon)."]}}